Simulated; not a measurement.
{"formula": "Tl2Ca3F8", "space_group": "C2/m", "property": "spin–orbit splittings at the band edges", "method": {"name": "r²SCAN with spin–orbit coupling", "program": "dft", "known_error": "In our tests on 11 semiconductors with no atom heavier than tellurium, r²SCAN's split-off energies were typically 5% under the measured ones (in Carrier and Wei, arXiv:cond-mat/0403409), while its gaps are usually too narrow, and its spin splittings have had only one test against measurement (Sakano et al., arXiv:1205.3005)."}, "notes": ["The bands, and so the gap, were made self-consistent with spin–orbit coupling, with no atom moved.", "The crystal has an inversion, which with time reversal keeps every level twofold, so no band's spins are split.", "Coordinates of k are in the reciprocal axes of the conventional cell.", "The remaining notes are on the crystal's structure and ground state.", "Without spin–orbit coupling, the gap in r²SCAN+rVV10 of a halide of Tl or Pb is typically about 10% too narrow.", "With spin–orbit coupling a gap in r²SCAN+rVV10 is usually too narrow, so it needn't be nearer the real one than the gap without."], "structure": {"cell": {"a": 12.747, "b": 7.035, "c": 6.015, "beta": 110.82}, "sites": [["Tl", "4i", 0.2878, 0, 0.8427], ["Ca", "2a", 0, 0, 0], ["Ca", "4h", 0, 0.2572, 0.5], ["F", "4i", 0.0877, 0, 0.402], ["F", "4i", 0.3982, 0, 0.5466], ["F", "8j", 0.0975, 0.2217, 0.8892]], "relaxed_in": "r²SCAN+rVV10", "starting_structure": "a calculated one from the Alexandria database"}, "values": {"r²SCAN_gap_without_the_coupling_eV": 5.1, "r²SCAN_gap_with_the_coupling_eV": 4.89, "valence_top_at": "near k = (0.42, 0, 0.25)", "conduction_bottom_at": "zone-boundary point k = (0.5, 0.5, −0.5)", "valence_spin_splitting_meV": 0, "valence_spin_splitting_coefficient_α_eV_Å": 0, "conduction_spin_splitting_meV": 0, "conduction_spin_splitting_coefficient_α_eV_Å": 0}, "ground_state": {"method": "r²SCAN+rVV10", "program": "dft", "energy_above_hull_meV_per_atom": 128, "magnetic_order": "none"}, "notes_on_the_results": {"notes": ["Without the coupling, neither edge is a threefold level that lies clear of the other bands, so no split-off energy is given."]}, "run_times": {"this_property": ["r²SCAN single point, 2 runs (13 atoms): 26 s (48 k-points) and 59 s (162 k-points) on 4 vCPUs (Intel Xeon).", "r²SCAN single point with band energies (13 atoms, 48 k-points, bands at 85 k-points): 11 s on 16 vCPUs (Intel Xeon).", "r²SCAN single point with band energies, 2 runs (13 atoms, 48 k-points): 21 s (bands at 41 k-points) and 25 s (bands at 54 k-points) on 4 vCPUs (Intel Xeon).", "r²SCAN+SOC single point with band energies (13 atoms, 48 k-points, with a search for the band edges over many further k-points): 19 s on 16 vCPUs (Intel Xeon).", "Together these used 17 vCPU-minutes."]}}